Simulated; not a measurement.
{"step": "Si2H6* + Cl* → SiH3SiH2* + HCl*", "face": "tetragonal WSi₂(112)", "about": "Part of a network of reactions for the thermal atomic layer deposition of WSi2 on itself. The slab was cut from the crystal at rev-vdW-DF2's lattice (a = 3.226, c = 7.858 Å), and is 8.4 Å thick, with its lowest 57% of atoms held and Si outermost. In rev-vdW-DF2 it had the lowest surface energy of 19 endings of 9 low-index faces that aren't polar, each in its smallest cell, at chemical potentials midway between those of the film's equilibria with its two neighbouring solids. In rev-vdW-DF2's tests of this slab with Cl, CO and an adatom, a finer k-mesh than the energies' moved an energy of adsorption by up to 0.005 eV (0.3%), a wider cell (where the site was the same) by 0.04 eV (2.4%), and more held layers by 0.09 eV (5.5%), where the percentages are of those energies' mean size. Its outer atoms shift off their symmetric places, in patterns that lie within 0.02 eV a cell of one another. The film is taken to be this form of the crystal, though it may grow in another, or be amorphous.", "method": "Plane-wave PAW DFT in our DFT code. rev-vdW-DF2 made the structures and vibrations, from starts that learned potentials proposed, and r²SCAN+rVV10, optB88-vdW and RPBE are single points on those structures. optB88-vdW is close kin to rev-vdW-DF2, so their agreement shows little, and RPBE has no dispersion, so it binds large fragments too weakly. A star marks what is adsorbed. Each fragment is alone in its cell on a clean face, where a film that grows is crowded and rough. Energies are electronic, with no zero-point energy unless they say so. The slab is W24Si60, with its lowest 48 atoms held, in a cell of 1.24 nm² by 25 Å, with a dipole correction. Its k-mesh is 2×2 shifted for structures and 3×3 for energies, which are extrapolated from a Gaussian smearing of 0.2 eV. Each energy had a search for lower electronic states. rev-vdW-DF2's also tested for a magnet, and the other methods have spin only where it found one. Wavenumbers are with the slab held still, so by the reduced mass the stretch of a bond to one of its atoms is too low, by up to about half where that atom is much the lighter. Reactants and products are each at their lowest found, and apart, from runs that aren't among those timed here. For a metal complex that any cycle doses, a whole silane, H2, O2, O3 and N2O, that is only among the forms in which it lands from the gas. Atoms count as bonded within 1.22 times the sum of their covalent radii plus 0.1 Å, and hollows of different stacking aren't told apart.", "search": "The learned potential PET-MAD began 18 scans and 40 guesses with the bonds half made, and refined the lowest, which it also tried at 24 other places. Another learned potential climbed from 32 copies of the lowest tops. DFT tried 4 of the lowest paths, and a lower one may exist. Moves between sites and conformers are taken to be faster than the step. One calculator jumped between all these structures, which is the likely cause of any warning on its trajectory's energy.", "known_errors": ["Against 15 barriers of small molecules on Ru, Rh, Ir and NiAl, derived from measurements (three are those of functionals that match molecular beams, one of them RPBE), the mean absolute error was 0.41 eV (46% of the mean size) in rev-vdW-DF2, 0.50 (55%) in r²SCAN+rVV10, 0.35 (39%) in optB88-vdW and 0.16 (18%) in RPBE. On average rev-vdW-DF2 put the 7 from the gas 0.56 eV (77%) too low, the 5 splittings on the surface 0.29 eV (31%) too low and the 3 recombinations 0.28 eV (22%) too high. In rev-vdW-DF2, 29 differences between them of over 0.2 eV (0.87 on average) were 58% off, and 86% had the right sign. So rev-vdW-DF2 missed our pass mark (0.2 eV and 25%, with differences under 50% off and 85% right in sign). RPBE met it. Trends between faces are barely tested. No measured case had a halogen, a precursor or a large ligand, or was on Mo or a silicide.", "A random 162 steps were searched again on PET-MAD alone, about three times as hard and from another seed. In rev-vdW-DF2 its top was over 0.1 eV lower (about 14% of a typical barrier) in 24, and that much higher in 11. Only 10 of the lower ones were converged saddles that lead to the products, and those were at most 0.5 eV lower.", "As a test of the program alone, VASP made r²SCAN+rVV10 single points on the same structures for 1099 steps of smaller fragments without spin. Its barriers differed from our DFT code's by a mean 0.004 eV (0.6% of their mean size), and by at most 0.03."], "outcome": "The top is a saddle that was converged on DFT's forces, with a negative curvature along its mode. DFT relaxations from its two sides gave the structures before and after it. Those could stop at 0.05 eV/Å, so either may be a shelf and no true minimum.", "top_above_the_reactants_eV": {"rev-vdW-DF2": 1.4, "r²SCAN+rVV10": 1.47, "optB88-vdW": 1.5, "RPBE": 1.65, "range": "0.25 eV, 17% of their mean size (0.10 eV without RPBE)"}, "reaction_energy_eV": {"rev-vdW-DF2": 0.59, "r²SCAN+rVV10": 0.62, "optB88-vdW": 0.65, "RPBE": 0.57, "range": "0.08 eV, 13% of their mean size (0.06 eV without RPBE)", "signs": "agree"}, "rates": {"about": "By transition-state theory, at kT/h over the highest in free energy of the top and the two sides, with no tunnelling, diffusion or count of equivalent paths. Where two fragments meet, a constant is per site, and is to be multiplied by both coverages. The adsorbate's atoms vibrate harmonically on a rigid slab, with imaginary modes and those under 50 cm⁻¹ raised to that, which understates the entropy of what is loosely bound.", "°C": [200, 300, 400], "forward": {"rev-vdW-DF2_zero_point_change_to_the_top_eV": -0.1, "rev-vdW-DF2_prefactor_over_the_top_at_300_°C_per_s": "7.4e+11", "log10_rate_constant_per_s": {"rev-vdW-DF2": [-2.0, 0.4, 2.1], "r²SCAN+rVV10": [-2.8, -0.2, 1.6], "optB88-vdW": [-3.1, -0.5, 1.4], "RPBE": [-4.7, -1.8, 0.3], "range": [2.7, 2.2, 1.8], "range_without_RPBE": [1.1, 0.9, 0.7]}}, "backward": {"rev-vdW-DF2_zero_point_change_to_the_top_eV": -0.07, "rev-vdW-DF2_prefactor_over_the_top_at_300_°C_per_s": "3.8e+11", "log10_rate_constant_per_s": {"rev-vdW-DF2": [3.7, 5.1, 6.1], "r²SCAN+rVV10": [3.3, 4.7, 5.7], "optB88-vdW": [3.3, 4.7, 5.7], "RPBE": [0.8, 2.7, 4.0], "range": [2.9, 2.4, 2.1], "range_without_RPBE": [0.4, 0.4, 0.4]}}}, "in_rev-vdW-DF2": {"apart": {"Si2H6*": "no bond to the slab", "Cl*": "Cl to 1 Si", "HCl*": "no bond to the slab", "SiH3SiH2*": "Si to 1 Si"}, "along_the_path": {"before": {"eV_against_the_top_on_the_structures_mesh": -0.71, "parting_Si5–H8_Å": 1.5, "forming_H8–Cl9_Å": 3.6, "bonded": "Cl to 1 Si"}, "top": {"eV_against_the_top_on_the_structures_mesh": 0.0, "parting_Si5–H8_Å": 1.8, "forming_H8–Cl9_Å": 1.72, "bonded": "Si to 1 Si; Cl to 1 Si"}, "after": {"eV_against_the_top_on_the_structures_mesh": -0.84, "parting_Si5–H8_Å": 3.79, "forming_H8–Cl9_Å": 1.32, "bonded": "Si to 1 Si"}}, "at_the_top": {"bonds_to_the_slab_Å": {"Si5–Si(s)": [2.51], "Cl9–Si(s)": [2.6]}, "own_bonds_Å": {"Si1–H2": 1.5, "Si1–H3": 1.49, "Si1–H4": 1.49, "Si1–Si5": 2.35, "Si5–H6": 1.5, "Si5–H7": 1.5, "Si5–H8": 1.8}, "bader_charge_e": -0.39, "bader_charges_e": {"Si1": 2.04, "H2": -0.65, "H3": -0.64, "H4": -0.65, "Si5": 1.36, "H6": -0.62, "H7": -0.62, "H8": -0.1, "Cl9": -0.52}, "work_function_eV": {"clean": 4.63, "with_it": 4.66}, "largest_move_of_a_slab_atom_Å": 0.14, "wavenumbers_cm-1": "799i 41 51 64 82 99 130 161 197 236 402 416 458 492 563 639 733 841 889 896 910 1034 2080 2120 2133 2146 2160", "structure_Å": "Si1 0.00 0.00 3.09; H2 1.36 0.62 2.97; H3 -0.47 0.09 4.50; H4 -0.95 0.74 2.20; Si5 0.11 -2.26 2.43; H6 1.50 -2.69 2.06; H7 -0.39 -3.22 3.47; H8 -1.54 -2.31 1.71; Cl9 -3.14 -1.93 2.20; Si(s) -0.54 -2.44 0.02; Si(s) -3.19 -1.63 -0.38"}}, "notes": ["Si2H6* is taken as it lands from the gas, with no full bond from its Si to the slab. A form with one may be much lower, and may be the one in which it lands on another face."], "run_times": ["a search for a fragment's poses with the learned potential PET-MAD (92 atoms): 310 s on 16 vCPUs (AMD EPYC).", "a search for a step's saddles with the learned potential PET-MAD (93 atoms): 2,274 s on 16 vCPUs (AMD EPYC).", "rev-vdW-DF2 search for a saddle and its ends in our DFT code, with the learned potential PET-MAD choosing the steps, 2 runs (93 atoms): 540 to 1,514 s each on 16 vCPUs (AMD EPYC).", "rev-vdW-DF2 relaxation of a slab in our DFT code (84 atoms): 26 s on 16 vCPUs (AMD EPYC).", "rev-vdW-DF2 single point on a slab in our DFT code, with a search for lower electronic states, 3 runs (84 to 93 atoms): 16 to 271 s each on 16 vCPUs (AMD EPYC).", "r²SCAN+rVV10 single point on a slab in our DFT code, with a search for lower electronic states, 2 runs (84 to 93 atoms): 82 to 159 s each on 16 vCPUs (AMD EPYC).", "optB88-vdW single point on a slab in our DFT code, with a search for lower electronic states, 2 runs (84 to 93 atoms): 29 to 58 s each on 16 vCPUs (AMD EPYC).", "RPBE single point on a slab in our DFT code, with a search for lower electronic states, 2 runs (84 to 93 atoms): 19 to 45 s each on 16 vCPUs (AMD EPYC).", "searches for saddles and their ends with a learned potential, and not DFT (93 atoms): 23 s on one shared H100.", "rev-vdW-DF2 force constants of an adsorbate by finite differences in our DFT code, 2 runs (93 atoms): 395 to 549 s each on 16 vCPUs (AMD EPYC)."]}